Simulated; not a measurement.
{"formula": "Y6Ge2C", "space_group": "P2_1/c", "property": "Bader charges", "method": {"name": "r²SCAN, with Bader's analysis of the density", "program": "our DFT code", "known_error": "In our tests on over 100 crystals, our DFT code's and VASP's mean charges of an element differed by 0.01 e in the median, and by about 0.3 e at most, in perchlorates, where our DFT code's match a calculation with all the electrons."}, "notes": ["Sites are numbered by element in the order of the structure's list, and are given only where an element's atoms differ by 0.05 e or more.", "A Bader charge is not an oxidation state: in a salt it's usually smaller, and in an alloy it also counts how the atoms share the space.", "Our own script averages the atoms' charges, and gives any maximum of the density on a bond between two like atoms of a non-metal or metalloid to those atoms.", "Electrons between the atoms, as in an electride, count as an atom's unless the density has a maximum there.", "The remaining notes are on the crystal's structure and ground state.", "r²SCAN can give a metal moments that are too large, or that the real one lacks, and can choose the wrong order."], "values": {"mean_charges_e": {"Y": 1.24, "Ge": -2.51, "C": -2.43}, "charges_of_unlike_sites_e": {"Y1": 1.31, "Y2": 1.11, "Y3": 1.3}, "mean_basin_volumes_Å3": {"Y": 21.8, "Ge": 38.2, "C": 20.9}}, "structure": {"cell": {"a": 6.355, "b": 7.513, "c": 11.311, "beta": 122.34}, "sites": [["Y", "4e", 0.1213, 0.0328, 0.2448], ["Y", "4e", 0.2038, 0.6968, 0.0542], ["Y", "4e", 0.3749, 0.1684, 0.0549], ["Ge", "4e", 0.313, 0.1105, 0.7512], ["C", "2a", 0, 0, 0]], "relaxed_in": "r²SCAN", "starting_structure": "a calculated one from the Alexandria database"}, "ground_state": {"method": "r²SCAN", "program": "our DFT code", "energy_above_hull_meV_per_atom": 12, "magnetic_order": "ferromagnetic", "kind_of_order_is_decided_in_this_method": false}, "run_times": {"this_property": ["Our DFT code, r²SCAN single point with Bader charges (18 atoms, 200 k-points, spin-polarised): 89 s on 16 vCPUs (AMD EPYC)."]}}